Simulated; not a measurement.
{"formula": "La4CO2S", "space_group": "P2/m", "property": "electric field gradients and quadrupole couplings", "method": {"name": "r²SCAN", "program": "dft", "known_error": "In our tests on 74 crystals, 83 quadrupole couplings of various elements lay typically 10% from the measured ones, and within 25% four times in five, though small ones can be far off."}, "notes": ["The gradients are for atoms at rest. Vzz is the tensor's principal value of largest size. A coupling is the size of eQVzz/h, for the isotope's tabulated quadrupole moment Q (Stone, IAEA, INDC(NDS)-0833, 2021). A site's number counts its element's sites in the structure's order."], "caution": "Some of these results are doubtful; see the notes after them.", "values": {"sites": {"La1": {"Vzz_1e21_V_per_m2": -4.84, "asymmetry": 0.9, "Vzz_axis": "at 77° to its shortest bond (to O)", "isotope": "139La", "quadrupole_coupling_size_MHz": 24.1, "highest_NQR_line_MHz": 4.72}, "La2": {"Vzz_1e21_V_per_m2": 6.23, "asymmetry": 0.35, "Vzz_axis": "at 26° to its shortest bond (to O)", "isotope": "139La", "quadrupole_coupling_size_MHz": 31.0, "highest_NQR_line_MHz": 6.57}, "C": {"Vzz_1e21_V_per_m2": 0.38, "asymmetry": 0.12}, "O1": {"Vzz_1e21_V_per_m2": -0.51, "asymmetry": 0.02, "isotope": "17O", "quadrupole_coupling_size_MHz": 0.315, "highest_NQR_line_MHz": 0.095}, "O2": {"Vzz_1e21_V_per_m2": -0.74, "asymmetry": 0.9, "isotope": "17O", "quadrupole_coupling_size_MHz": 0.457, "highest_NQR_line_MHz": 0.123}, "S": {"Vzz_1e21_V_per_m2": 0.91, "asymmetry": 0.84, "isotope": "33S", "quadrupole_coupling_size_MHz": 1.53, "highest_NQR_line_MHz": 0.851}}}, "structure": {"cell": {"a": 6.55, "b": 3.85, "c": 6.775, "beta": 109.66}, "sites": [["La", "2m", 0.2666, 0, 0.7747], ["La", "2n", 0.2591, 0.5, 0.238], ["C", "1a", 0, 0, 0], ["O", "1e", 0.5, 0.5, 0], ["O", "1g", 0.5, 0, 0.5], ["S", "1f", 0, 0.5, 0.5]], "relaxed_in": "r²SCAN", "starting_structure": "a calculated one from the Alexandria database"}, "ground_state": {"method": "r²SCAN", "program": "dft", "energy_above_hull_meV_per_atom": 91, "magnetic_order": "none"}, "notes_on_the_results": {"notes": ["At C, O1, O2 and S, a coarser mesh of k-points may change the gradient by up to a quarter, or by 0.04 × 10²¹ V/m² where it is small.", "Where the asymmetry is near 1, Vzz's sign and axis say little."]}, "run_times": {"this_property": ["r²SCAN single point with electric field gradients, 2 runs (8 atoms): 13 s (1,170 k-points) and 27 s (2,376 k-points) on 16 vCPUs (AMD EPYC)."]}}